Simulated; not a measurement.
{"formula": "Sr2LaAl2Sb4", "space_group": "C2/m", "property": "optical response and colour of a metal", "method": {"name": "r²SCAN+rVV10", "program": "dft", "known_error": "In our tests on 21 metals, its reflectance near 633 nm missed the measured one by 4 percentage points in the median, but by 19 to 28 in copper, TiN and AuAl₂, and in an earlier test by 38 in VN."}, "notes": ["The spectrum is that of independent particles, without local fields or spin–orbit coupling. The free electrons' damping isn't calculated, but taken as 0.1 eV. The transitions between bands are smeared by 0.1 eV, and their lifetimes, which would smooth peaks and dips, are left out.", "A reflectance is a flat surface's at normal incidence, and the colour is that of its mirror reflection in daylight. They and ε are means over polarisations. The film is free-standing and has that mean ε, and the sunlight is AM1.5G. The sphere is far smaller than the wavelength, and a value for a range is a mean over photon energy.", "r²SCAN+rVV10 misplaces the f levels of La, so the transitions from or to them are unreliable.", "The lowest plasmon is taken as the first energy at which ε₁ rises through zero with an ε₂ under 2, or under 5 if that zero is sharp. The strongest peak of energy loss can lie far higher. Over 8 eV ε₁ often grazes zero, so the plasmon can be many eV wide, and another zero could have counted. Its energy hasn't been tested against measurement."], "structure": {"cell": {"a": 16.375, "b": 4.554, "c": 7.901, "beta": 108.96}, "sites": [["Sr", "4i", 0.1282, 0, 0.5572], ["La", "2a", 0, 0, 0], ["Al", "4i", 0.3252, 0, 0.0056], ["Sb", "4i", 0.2134, 0, 0.2048], ["Sb", "4i", 0.4779, 0, 0.2701]], "relaxed_in": "r²SCAN+rVV10", "starting_structure": "a calculated one from the Alexandria database"}, "values": {"unscreened_plasma_energy_of_free_electrons_eV": 2.47, "least_unscreened_plasma_energy_over_polarisations_eV": 1.14, "polarisation_of_plasmon_and_onset": "in the direction in which the crystal conducts best", "lowest_plasmon_eV": 13.21, "interband_onset_eV": null, "reflectance_percent": {"450 nm": 43, "550 nm": 37, "633 nm": 39, "650 nm": 39}, "permittivity_at_633_nm": {"ε1": 11, "ε2": 11}, "interband_ε2": {"0.5 eV": 11, "0.75 eV": 8.6, "1 eV": 6.4, "1.25 eV": 6.8, "1.5 eV": 6.9, "2 eV": 11, "3 eV": 15, "5 eV": 9.5}, "colour_CIELAB": {"L*": 68, "a*": 4, "b*": -5, "C*": 7}, "sunlight_absorbed_by_an_opaque_piece_percent": 61, "daylight_through_a_10_nm_film_percent": 37, "width_of_hyperbolic_range_eV": 0.57, "absorption_of_a_small_sphere_in_water_um2_per_um3": {"400 to 700 nm": 9.7, "700 to 1350 nm": 5.6}, "mean_interband_ε2_from_800_to_2500_nm": 7.6}, "ground_state": {"method": "r²SCAN+rVV10", "program": "dft", "energy_above_hull_meV_per_atom": 99, "magnetic_order": "none"}, "notes_on_the_results": {"notes": ["The free electrons' plasma energy is 2.47 eV (3.7 along b, 1.8 at 41° from a and 1.1 at 22° from c). The plasmon is given for light polarised in the direction in which the crystal conducts best. That polarisation's ε₁ first rises through zero at 1.10 eV, but with an ε₂ of 4.8 that is too damped to count as a plasmon. With such a loss a zero counts only if its width is under a fifth of its energy, and this one's width is 0.35 eV. The lowest zero that is sharp, or has little loss, is the plasmon at 13.21 eV.", "Up to 8 eV, the mean ε₂ of the transitions between bands has a local peak of 15 at 2.9 eV. For light polarised in the direction in which the crystal conducts best, the ε₂ of the transitions between bands is already over 1 at 0.3 eV, the lowest energy that is looked at, so no onset is given. A clear window, in which it stays under 1 just above the plasmon, is looked for only where the plasmon lies under 5 eV.", "At 633 nm, depending on the polarisation, the reflectance runs from 35 to 45%, a contrast of 10 points.", "Between 0.5 and 5 eV, a small sphere of it in water absorbs with its most prominent peak at 1.02 eV, where its cross-section for each volume is 8.4 μm² per μm³ and ε is −2.4 + 5.5i for the polarisation that absorbs most. By 5 eV that cross-section has risen further, to 57. The sphere's plasmon needs ε₁ near −3.5 and a small ε₂.", "From 0.3 eV, the lowest energy that is looked at, to 0.87 eV the crystal is hyperbolic: ε₁ is negative for one polarisation and positive for another, and in both larger in size than ε₂. The loss matters least at 0.68 eV, where ε is −18 + 11i along b and 16 + 9.4i at 17° from c. Its upper end is set by the negative ε₁, and just beyond it ε is −7.2 + 7.3i along b."]}, "run_times": {"this_property": ["r²SCAN+rVV10 single point with independent-particle optics (9 atoms, 225 k-points, 147 bands, k·p interpolation between the k-points): 52 s on 16 vCPUs (AMD EPYC)."]}}